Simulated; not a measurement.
{"fragment": "Rh(Me-amd)(CO)", "formula": "RhC5H9N2O", "abbreviations": {"Me-amd": "N,N'-dimethylacetamidinate, C4H9N2"}, "face": "Rh(111)", "about": "Part of a network of reactions for the thermal atomic layer deposition of Rh on itself. The slab was cut from the crystal at rev-vdW-DF2's lattice (a = 3.811 Å), and is 6.6 Å thick, with its lowest 50% of atoms held. In rev-vdW-DF2's tests of this slab with Cl, CO and an adatom, a finer k-mesh than the energies' moved an energy of adsorption by up to 0.01 eV (0.6%), a wider cell (where the site was the same) by 0.04 eV (2.1%), and more held layers by 0.06 eV (3.0%), where the percentages are of those energies' mean size. The clean slab has no moment in rev-vdW-DF2, but r²SCAN+rVV10 has a magnetic state that is 3 meV an atom lower, which isn't used.", "method": "Plane-wave PAW DFT. rev-vdW-DF2 made the structures and vibrations, from starts that learned potentials proposed, and r²SCAN+rVV10, optB88-vdW and RPBE are single points on those structures. optB88-vdW is close kin to rev-vdW-DF2, so their agreement shows little, and RPBE has no dispersion, so it binds large fragments too weakly. A star marks what is adsorbed. Each fragment is alone in its cell on a clean face, where a film that grows is crowded and rough. Energies are electronic, with no zero-point energy unless they say so. The slab is Rh64, with its lowest 32 atoms held, in a cell of 1.01 nm² by 25 Å, with a dipole correction. Its k-mesh is 2×2 shifted for structures and 3×3 shifted for energies, which are extrapolated from a Gaussian smearing of 0.2 eV. Each energy had a search for lower electronic states. rev-vdW-DF2's also tested for a magnet, and the other methods have spin only where it found one. Free molecules and solids were relaxed in rev-vdW-DF2 too, in cells and meshes of their own, and each method has one cutoff for them and the slab. Atoms count as bonded within 1.22 times the sum of their covalent radii plus 0.1 Å, and hollows of different stacking aren't told apart. Wavenumbers are with the slab held still, so by the reduced mass the stretch of a bond to one of its atoms is too low, by up to about half where that atom is much the lighter.", "search": "The learned potential PET-MAD relaxed 112 starts, which were made by docking it at random sites. It then tried 96 changes to the lowest. Another learned potential relaxed 144 more starts. DFT relaxed 5 of the proposed structures.", "known_errors": ["Against 9 binding energies of H, O and small molecules on Ru, Rh and Ir, derived from measurements, the mean absolute error was 0.33 eV (29% of the mean size) in rev-vdW-DF2, 0.49 (43%) in r²SCAN+rVV10, 0.33 (29%) in optB88-vdW and 0.29 (25%) in RPBE. In rev-vdW-DF2, all of them were too strong. RPBE's error is mostly that of NH₃ and two alkanes, which it binds too weakly or not at all. In rev-vdW-DF2, 7 differences between them of over 0.2 eV (0.61 on average) were 25% off, and 100% had the right sign. So rev-vdW-DF2 missed our pass mark (0.2 eV and 25%, with differences under 50% off and 85% right in sign). Trends between faces are barely tested. No measured case had a halogen, a precursor or a large ligand, or was on Mo or a compound.", "In all 26 whole reactions that were checked against tabulated enthalpies (of metal halides, carbonyls and RuO₄), all four methods put the way from the gaseous precursor to the film too far uphill, by a mean 1.6 to 1.9 eV a molecule (47% to 57% of the mean size). Their spread doesn't show this error, and how it's shared among the steps is unknown.", "A random 75 early fragments were searched again, about three times as hard and from another seed. In rev-vdW-DF2 that found a state over 0.1 eV lower (3% of a mean formation energy) in 6 of them, by at most 0.8 eV. The larger ones among them had had about 50 to 65 starts on PET-MAD, where later ones have 112."], "formation_energy_eV": {"reaction": "Rh(solid) + 5 CH4(g) + 2 NH3(g) + H2O(g) → Rh(Me-amd)(CO)* + 9.5 H2(g)", "rev-vdW-DF2": 4.53, "r²SCAN+rVV10": 4.98, "optB88-vdW": 4.26, "RPBE": 7.11, "range": "2.85 eV, 55% of their mean size (0.72 eV without RPBE)", "signs": "agree"}, "in_rev-vdW-DF2": {"bonded": "Rh to 3 Rh; N to 1 Rh (×2); C to 1 Rh", "bonds_to_the_slab_Å": {"Rh1–Rh(s)": [2.46, 2.52, 2.69], "N6–Rh(s)": [2.06], "N12–Rh(s)": [2.14], "C17–Rh(s)": [1.98]}, "own_bonds_Å": {"C2–N6": 1.47, "N6–C7": 1.31, "C7–C8": 1.51, "Rh1–N12": 2.16, "C7–N12": 1.4, "N12–C13": 1.49, "Rh1–C17": 2.0, "C17–O18": 1.18}, "bader_charge_e": -0.31, "bader_charges_e": {"Rh1": 0.25, "C2": 0.31, "N6": -1.06, "C7": 0.95, "C8": 0.02, "N12": -0.97, "C13": 0.29, "C17": 0.79, "O18": -1.1}, "work_function_eV": {"clean": 5.43, "with_it": 4.09}, "d_band_centre_of_the_bonded_atoms_when_clean_eV": -1.77, "largest_move_of_a_slab_atom_Å": 0.25, "wavenumbers_cm-1": "41 44 83 91 96 121 125 144 170 188 204 208 232 246 266 358 378 407 414 428 447 518 545 608 787 940 990 1000 1067 1077 1084 1090 1116 1254 1348 1372 1386 1400 1404 1416 1421 1434 1457 1514 1782 2897 2898 2944 2955 2963 2974 2991 3026 3064", "poses_and_their_eV_above_it_on_the_structures_mesh": [["Rh to 3 Rh; N to 1 Rh (×2); C to 1 Rh", 0.0], ["Rh to 3 Rh; N to 1 Rh; C to 1 Rh (×2); N to 2 Rh", 0.21], ["Rh to 3 Rh; N to 1 Rh (×2); C to 1 Rh; C to 3 Rh", 0.23], ["Rh to 3 Rh; N to 1 Rh; C to 1 Rh", 0.3]], "structure_Å": "Rh1 0.00 0.00 1.99; C2 -0.60 4.56 2.94; H3 0.42 4.41 3.34; H4 -1.29 4.81 3.76; H5 -0.58 5.43 2.26; N6 -1.05 3.38 2.19; C7 -1.39 2.31 2.87; C8 -1.34 2.32 4.38; H9 -2.24 2.78 4.80; H10 -0.47 2.89 4.73; H11 -1.26 1.30 4.78; N12 -1.82 1.15 2.22; C13 -2.83 0.36 2.97; H14 -3.74 0.96 3.13; H15 -3.10 -0.52 2.36; H16 -2.45 -0.01 3.94; C17 1.63 -1.13 2.23; O18 2.17 -1.58 3.18; Rh(s) -0.98 -1.16 -0.02; Rh(s) 1.74 -1.09 0.25; Rh(s) 0.47 1.29 -0.06; Rh(s) -0.94 3.55 0.14; Rh(s) -2.27 1.24 0.13"}, "run_times": ["a search for a fragment's poses with the learned potential PET-MAD (82 atoms): 786 s on 16 vCPUs (Intel Xeon).", "relaxations with a learned potential, and not DFT (82 atoms): 19 s on one shared H100.", "rev-vdW-DF2 relaxation of a slab, 6 runs (64 to 82 atoms): 27 to 354 s each on 16 vCPUs (AMD EPYC, Intel Xeon).", "rev-vdW-DF2 single point on a slab, with a search for lower electronic states, 3 runs (64 to 82 atoms): 18 to 628 s each on 16 vCPUs (AMD EPYC, Intel Xeon).", "r²SCAN+rVV10 single point on a slab, with a search for lower electronic states, 2 runs (64 to 82 atoms): 101 to 296 s each on 16 vCPUs (AMD EPYC).", "optB88-vdW single point on a slab, with a search for lower electronic states, 2 runs (64 to 82 atoms): 40 to 46 s each on 16 vCPUs (AMD EPYC).", "RPBE single point on a slab, with a search for lower electronic states, 2 runs (64 to 82 atoms): 29 to 41 s each on 16 vCPUs (AMD EPYC).", "rev-vdW-DF2 force constants of an adsorbate by finite differences in the DFT code, 3 runs (82 atoms): 577 to 2,462 s each on 16 vCPUs (AMD EPYC, Intel Xeon)."]}